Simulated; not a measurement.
{"formula": "NbTeSeI2", "space_group": "C2/m", "property": "relaxed structure and formation energy", "method": {"name": "r²SCAN+rVV10", "program": "our DFT code", "known_error": "On layered crystals in our tests, it missed measured formation enthalpies by 0.08 eV per atom and volumes by 1.9% on average. Its competing phases and elements may have used any of our builds. Put on one zero, their energies agreed within 0.13 meV per atom in nine of ten, but about one magnetic run in fifty ended in another state."}, "notes": ["A learned potential took the relaxation's first steps, and DFT finished it. No distortion of lower symmetry was looked for, except any that an order of spins or orbitals brings, so the crystal may be unstable against one.", "The values with spin–orbit coupling rest on a further run, with no atom moved. All the others leave it out. In our tests on six compounds, our DFT code and VASP differed by 0.01 eV per atom on average in the coupling's effect on the formation energy.", "The hull is built from a list of measured and predicted phases of these elements, in the same method. Most of those were relaxed by a learned potential and then loosely by DFT, which in a few left the potential's cell as it was.", "In our tests the cohesive energies of 22 transition metals missed by 0.4 eV per atom on average, and a compound carries its elements' errors in proportion.", "Our list of phases has no other structure of this formula, so none was compared."], "caution": "Some of these results are doubtful; see the notes after them.", "structure": {"cell": {"a": 7.186, "b": 12.318, "c": 7.782, "beta": 112.98}, "sites": [["Nb", "4g", 0, 0.121, 0], ["Te", "4i", 0.166, 0, 0.3374], ["Se", "4i", 0.3262, 0, 0.1081], ["I", "8j", 0.2217, 0.2059, 0.7708]], "relaxed_in": "r²SCAN+rVV10", "before_relaxation": {"source": "a calculated one, made by putting other elements into a structure from the Materials Project or the Crystallography Open Database and relaxing it with the learned potential PET-OMat", "space_group": "C2/m", "cell": {"a": 7.266, "b": 12.447, "c": 8.172, "beta": 110.83}, "sites": [["Nb", "4g", 0, 0.121, 0], ["Te", "4i", 0.1468, 0, 0.3165], ["Se", "4i", 0.3197, 0, 0.1011], ["I", "8j", 0.2318, 0.2056, 0.7846]]}}, "values": {"formation_energy_eV_per_atom": -0.584, "energy_above_hull_meV_per_atom": 15, "cohesive_energy_eV_per_atom": 3.56, "band_gap_eV": 0.68, "gap_is_direct": false, "least_direct_gap_eV": 0.98, "density_g_per_cm3": 5.8, "volume_Å3_per_atom": 31.71, "magnetic_order": "none", "formation_energy_with_spin_orbit_eV_per_atom": -0.573, "band_gap_with_spin_orbit_eV": 0.68, "least_direct_gap_with_spin_orbit_eV": 0.95, "dimensions_of_bonding": 2, "is_polar": false, "nearest_neighbours_Å": {"Te–Se": 2.47, "Nb–Se": 2.62, "Nb–I": 2.99}, "neighbours": {"Nb": "2 Se at 2.62 Å, 2 Te at 2.85 Å, 1 Nb at 2.98 Å and 4 I (2 at 2.99 and 2 at 3.01 Å)", "Te": "1 Se at 2.47 Å and 2 Nb at 2.85 Å", "Se": "1 Te at 2.47 Å and 2 Nb at 2.62 Å", "I": "2 Nb at 2.99 and 3.01 Å (106° apart)"}, "lowest_mixture_of_other_formulas": [{"formula": "NbI5", "space_group": "P-1", "share_of_atoms": 0.3, "formation_energy_eV_per_atom": -0.526, "structure_is_from": "the Materials Project"}, {"formula": "NbSe2", "space_group": "P6_3/mmc", "share_of_atoms": 0.3, "formation_energy_eV_per_atom": -1.009, "structure_is_from": "the Materials Project"}, {"formula": "NbTeI3", "space_group": "P2/c", "share_of_atoms": 0.25, "formation_energy_eV_per_atom": -0.554, "structure_is_from": "the Materials Project"}, {"formula": "Te", "share_of_atoms": 0.15}], "energy_above_that_mixture_meV_per_atom": 15}, "notes_on_the_results": {"notes": ["With a gap as narrow as this crystal's, r²SCAN+rVV10 can put the wrong valley lowest, as it does in Ge.", "Through its 2 Se and 4 I, Nb shares edges with 3 Nb. That count leaves out Te.", "The strongest bonds, judged by their lengths, form layers, and the shortest contact between those is Te–Te at 4.10 Å.", "The formation energy is relative to bcc Nb, trigonal Te, trigonal Se and solid I₂.", "No lower state came from starting with parallel or opposed spins.", "The band gap is indirect, from a point near k = (0, 0.6, 0.5) to Γ. The least direct gap lies at a point near k = (0.11, 0, 0.07). Here k is in the reciprocal axes of the conventional cell.", "At its size, the gap in r²SCAN+rVV10 is typically 20 to 40% too narrow, by our tests, and can be under half the real one."]}, "run_times": {"relaxation_and_ground_state": ["The learned potential PET-MAD, first guess at the structure, which DFT may not use (10 atoms): 9 s on 4 vCPUs (AMD EPYC).", "Our DFT code, r²SCAN+rVV10 single point, 4 runs (10 atoms): from 6 s (36 k-points, light settings) to 34 s (32 k-points, spin-polarised) on 4 vCPUs (Intel Xeon), summing to 62 s.", "Our DFT code, r²SCAN+rVV10 single point (10 atoms, 192 k-points): 12 s on 16 vCPUs (Intel Xeon).", "Our DFT code, r²SCAN+rVV10 relaxation, 2 runs (10 atoms): 9 s (135 k-points, 2 steps) and 11 s (63 k-points, 9 steps) on 16 vCPUs (Intel Xeon).", "Our DFT code, r²SCAN+rVV10 single point with band energies, 2 runs (10 atoms, 84 k-points): 10 s (bands at 24 k-points) and 21 s (bands at 130 k-points) on 16 vCPUs (Intel Xeon).", "Our DFT code, r²SCAN+rVV10+SOC single point with band energies (10 atoms, 36 k-points, bands at 12 k-points): 14 s on 16 vCPUs (Intel Xeon).", "Together these used 25 vCPU-minutes."]}}